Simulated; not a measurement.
{"formula": "Sr2CuGe2", "space_group": "C2/m", "property": "optical response and colour of a metal", "method": {"name": "r²SCAN", "program": "dft", "known_error": "In our tests on 21 metals, its reflectance near 633 nm missed the measured one by 4 percentage points in the median, but by 19 to 28 in copper, TiN and AuAl₂, and in an earlier test by 38 in VN."}, "notes": ["The spectrum is that of independent particles, without local fields or spin–orbit coupling. The free electrons' damping isn't calculated, but taken as 0.1 eV. The transitions between bands are smeared by 0.1 eV, and their lifetimes, which would smooth peaks and dips, are left out.", "A reflectance is a flat surface's at normal incidence, and the colour is that of its mirror reflection in daylight. They and ε are means over polarisations. The film is free-standing and has that mean ε, and the sunlight is AM1.5G. The sphere is far smaller than the wavelength, and a value for a range is a mean over photon energy.", "r²SCAN puts the filled d bands of Cu too high, so any transitions from them begin too low, in a true metal by some tenths of an eV.", "The lowest plasmon is taken as the first energy at which ε₁ rises through zero with an ε₂ under 2, or under 5 if that zero is sharp. The strongest peak of energy loss can lie far higher. Over 8 eV ε₁ often grazes zero, so the plasmon can be many eV wide, and another zero could have counted. Its energy hasn't been tested against measurement."], "values": {"unscreened_plasma_energy_of_free_electrons_eV": 2.47, "least_unscreened_plasma_energy_over_polarisations_eV": 1.58, "polarisation_of_plasmon_and_onset": "in the direction in which the crystal conducts best", "lowest_plasmon_eV": 12.22, "interband_onset_eV": null, "reflectance_percent": {"450 nm": 39, "550 nm": 44, "633 nm": 40, "650 nm": 40}, "permittivity_at_633_nm": {"ε1": 7.0, "ε2": 12}, "interband_ε2": {"0.5 eV": 15, "0.75 eV": 7.1, "1 eV": 14, "1.25 eV": 14, "1.5 eV": 12, "2 eV": 12, "3 eV": 10, "5 eV": 6.1}, "colour_CIELAB": {"L*": 71, "a*": -3, "b*": 3, "C*": 4}, "sunlight_absorbed_by_an_opaque_piece_percent": 57, "daylight_through_a_10_nm_film_percent": 33, "width_of_hyperbolic_range_eV": 0.24, "absorption_of_a_small_sphere_in_water_um2_per_um3": {"400 to 700 nm": 17, "700 to 1350 nm": 6.7}, "mean_interband_ε2_from_800_to_2500_nm": 12}, "structure": {"cell": {"a": 11.549, "b": 4.388, "c": 11.151, "beta": 116.11}, "sites": [["Sr", "4i", 0.1014, 0, 0.3996], ["Sr", "4i", 0.2882, 0, 0.851], ["Cu", "4i", 0.4404, 0, 0.1843], ["Ge", "4i", 0.0382, 0, 0.9123], ["Ge", "4i", 0.394, 0, 0.3874]], "relaxed_in": "r²SCAN", "starting_structure": "a calculated one from the Alexandria database"}, "ground_state": {"method": "r²SCAN", "program": "dft", "energy_above_hull_meV_per_atom": 29, "magnetic_order": "none"}, "notes_on_the_results": {"notes": ["The free electrons' plasma energy is 2.47 eV (3.3 along b, 2.2 at 31° from a and 1.6 at 57° from c). The plasmon is given for light polarised in the direction in which the crystal conducts best. That polarisation's ε₁ first rises through zero at 0.92 eV, but with an ε₂ of 8.3 that is too damped to count as a plasmon. The lowest zero that is sharp, or has little loss, is the plasmon at 12.22 eV.", "Up to 8 eV, the mean ε₂ of the transitions between bands has a local peak of 17 at 1.2 eV. For light polarised in the direction in which the crystal conducts best, the ε₂ of the transitions between bands is already over 1 at 0.3 eV, the lowest energy that is looked at, so no onset is given. A clear window, in which it stays under 1 just above the plasmon, is looked for only where the plasmon lies under 5 eV.", "At 633 nm, depending on the polarisation, the reflectance runs from 38 to 43%, a contrast of 5 points.", "The absorption of a small sphere of it in water has no strong, clear peak between 0.5 and 5 eV, but rises to 78 μm² per μm³ by 5 eV. The sphere's plasmon needs ε₁ near −3.5 and a small ε₂.", "From 0.55 eV to 0.79 eV the crystal is hyperbolic: ε₁ is negative for one polarisation and positive for another, and in both larger in size than ε₂. The loss matters least at 0.65 eV, where ε is −20 + 11i along b and 10 + 5.7i at 46° from a. Its lower end is set by the positive ε₁, and just beyond it ε is 7.8 + 7.9i at 48° from a. Its upper end is set by the negative ε₁, and just beyond it ε is −7.2 + 7.7i along b."]}, "run_times": {"this_property": ["r²SCAN single point with independent-particle optics (10 atoms, 240 k-points, 120-point k-mesh for the optics, 159 bands, k·p interpolation between the k-points): 55 s on 16 vCPUs (AMD EPYC)."]}}